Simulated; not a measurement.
{"formula": "Ag2B2SeS3", "space_group": "C2", "property": "point defect", "of": {"defect": "Be on B's site"}, "method": {"name": "HSE06 supercell at one k-point, with the atoms held where r²SCAN left them after a search in PBEsol, and corrected for its size", "program": "VASP 6.6.1, with our DFT code for the band gap and the permittivities, and pydefect 0.10.1 for the correction"}, "notes": ["Charges from +1 to −1 were calculated, in a supercell of 48 atoms whose images lie 9.8 Å apart. There, at one mean-value k-point, away from Γ, VASP relaxed nine defect structures with PBEsol, and then, with r²SCAN, the best at each charge that the defect held. A relaxation stops, often at its first step in the second functional, once it is predicted to gain under 4 meV more in the first or 8 meV in the second, and that gain is counted. One that runs out of steps may have up to 50 meV left. The size correction (after Kumagai and Oba) uses a static permittivity of 9.3 to 10.5 by axis.", "Only the nearest neighbours are listed, so longer bonds may be left out.", "The remaining notes are on the crystal's structure and ground state.", "r²SCAN puts Cu's and Ag's filled d levels too high, so such a compound's gap is typically 0.6 to 1.1 eV too narrow, and can close."], "caution": "Some of these results are doubtful; see the notes after them.", "structure": {"cell": {"a": 10.075, "b": 5.472, "c": 5.699, "beta": 121.21}, "sites": [["Ag", "4c", 0.1391, 0, 0.8991], ["B", "4c", 0.1289, 0.463, 0.3893], ["Se", "2a", 0, 0.6348, 0], ["S", "2b", 0, 0.296, 0.5], ["S", "4c", 0.2593, 0.2235, 0.3529]], "relaxed_in": "r²SCAN", "starting_structure": "a guess, made by putting other elements into a known structure and scaling its cell"}, "values": {"host_band_gap_eV": 2.75, "stable_charges": [0, -1], "transition_levels": [{"charges": "0/-1", "above_valence_band_eV": 0.18, "below_conduction_band_eV": 2.56, "kind": "shallow acceptor"}]}, "ground_state": {"method": "r²SCAN", "program": "our DFT code", "energy_above_hull_meV_per_atom": 83, "magnetic_order": "none"}, "notes_on_the_results": {"notes": ["VASP then ran HSE06 on two of the defect's structures and on the perfect cell, with the atoms held. Those are the states that were stable in r²SCAN or might become so, and the hybrid hasn't tested any other charge. The valence-band top is the perfect cell's highest level, moved by r²SCAN's step from its k-point to the true top, and the gap of 2.7 eV is HSE06's by our DFT code.", "As the Fermi level rises through the gap, the defect's charge goes from 0 to −1. (0/−1) is shallow: no deeper state of its hole was found, and a hydrogen-like model with a calculated band mass of 1.3 free-electron masses binds it by roughly 0.18 eV. No positive state was found to be stable in the gap.", "Counting from the valence-band top, the study from r²SCAN's energies, in the same gap, has (0/−1) shallow, about 0.18 eV from the valence-band top by a hydrogen-like model.", "At a charge of −1, it has 3 S at 2.06 to 2.10 Å and 1 Se at 2.26 Å, where B had 3 S at 1.94 Å and 1 Se at 2.12 Å.", "In HSE06 some of the charge is in a band at a charge of 0, so that state is left out.", "These further numbers aren't settled. A state at a charge of 0 isn't counted, since some of the charge is in a band. If it is counted, then by HSE06's own states, at 0 and −1, (0/−1) lies 0.23 eV above the valence-band top. The energy of so spread a hole depends on the cell. At its one k-point, the perfect crystal's highest filled level lies 0.17 eV below the valence-band top, and the hole gains up to 0.16 eV by exchange with itself.", "A shallow level's depth isn't the hybrid's own, since the model takes its mass and permittivity from the study in r²SCAN. HSE06 often makes so wide a gap too narrow, by a few tenths of an eV or, in the widest, by over 2 eV, so levels may lie further from one edge or both than is given, and one just inside the true gap may be missed."], "on_the_method": {"known_error": "Only two deep acceptors' levels were checked, which were 0.06 and 0.13 eV deeper than measured."}}, "run_times": {"this_property": ["Our DFT code, r²SCAN single point (8 atoms, 72 k-points): 8 s on 4 vCPUs (Intel Xeon).", "Our DFT code, HSE06 single point with band energies (8 atoms, 75 k-points, bands at 6 k-points): 50 s on 16 vCPUs (Intel Xeon).", "Our DFT code, r²SCAN single point with band energies (8 atoms, 135 k-points, bands at 4 k-points): 12 s on 4 vCPUs (Intel Xeon).", "Our DFT code, r²SCAN DFPT Γ-point phonons, permittivity and Born charges with their ground state (8 atoms, 120 k-points, further k-points of its own for the field's response): 37 s on 16 vCPUs (AMD EPYC).", "pydefect, finite-size charge corrections, 8 runs: 2 s each on 4 vCPUs, summing to 16 s.", "Its runs, timed or not, include those on the perfect crystal, and the semilocal search for the defect's structures."]}}